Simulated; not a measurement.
{"formula": "Ca2RhO4", "space_group": "Cmmm", "property": "magnetic ground state among collinear orders", "method": {"name": "r²SCAN", "program": "dft", "known_error": "On oxides and halides that come out as metals without a U in our tests, it told rightly whether a magnet has a net moment or is an antiferromagnet in 25 of 44, and gave moments to 32 of 38 that have no magnetic order. Its competing phases and elements may have used one too. Put on one zero, their energies agreed within 0.13 meV per atom in nine of ten, but about one magnetic run in fifty ended in another state."}, "notes": ["The moments are spins alone, and a site's is that within a sphere whose radius is about 0.4 of its atom's shortest bond. That holds only a third to three quarters of a 4d or 5d ion's spin.", "A label such as O1 counts that element's sites, in the structure's order.", "Without a U, r²SCAN can turn an insulating oxide or halide with moments into a metal.", "r²SCAN can give a metal moments that are too large, or that the real one lacks, and can choose the wrong order."], "caution": "Some of these results are doubtful; see the notes after them.", "structure": {"cell": {"a": 6.779, "b": 9.112, "c": 3.199}, "sites": [["Ca", "4e", 0.25, 0.25, 0], ["Rh", "2c", 0.5, 0, 0.5], ["O", "4g", 0.3151, 0, 0], ["O", "4j", 0, 0.2772, 0.5]], "relaxed_in": "r²SCAN", "starting_structure": "a calculated one from the Open Quantum Materials Database"}, "values": {"magnetic_order": "antiferromagnetic", "kind_of_order_is_decided_in_this_method": false, "net_moment_μB_per_formula_unit": 0.0, "site_moments_μB": {"Rh": [0.52, -0.52], "O1": [0.1, -0.1], "O2": [0.06, -0.06]}, "list_of_orders": [{"order": "spins opposed in none of the Rh–Rh pairs at 3.20 Å, half at 5.68 Å and none at 6.78 Å", "energy_meV_per_magnetic_atom": -0.9}, {"order": "the ground state's order (spins opposed in none of the Rh–Rh pairs at 3.20 Å, half at 5.68 Å and all at 6.78 Å)", "energy_meV_per_magnetic_atom": -0.3}, {"order": "parallel spins", "energy_meV_per_magnetic_atom": 0}, {"order": "spins opposed in none of the Rh–Rh pairs at 3.20 Å, 1/4 at 5.68 Å and half at 6.78 Å", "energy_meV_per_magnetic_atom": 0.2}, {"order": "spins opposed in all of the Rh–Rh pairs at 3.20 Å, all at 5.68 Å and none at 6.78 Å (0.4 μB on Rh)", "energy_meV_per_magnetic_atom": 77}]}, "ground_state": {"method": "r²SCAN", "program": "dft", "energy_above_hull_meV_per_atom": 25}, "notes_on_the_results": {"notes": ["By their coarse meshes of k-points, the list's energies can be several meV off.", "The magnetic order is undecided, since the lowest states are too close to rank with confidence. One of them has a net moment of 1.0 μB per formula unit, and the values are for another. Spins are parallel out to 3.20 Å, and opposed in half of the Rh–Rh pairs at 5.68 Å and in none at 6.40 Å. The spins form alternating (110) layers, 5.4 Å apart.", "This is the lowest state found from 12 collinear starts. The list's distances and energies, per Rh, are from rougher runs with fewer k-points, on the structure relaxed from parallel spins. With the full k-points, and relaxed only where that promised a gain, this state lies 0.6 meV per Rh below parallel spins. Relaxing this order promised next to no gain, so its structure is the one to which the parallel start relaxed. The order that is lowest in the list ends 0.1 meV per Rh above this one. The list leaves out further states, from +1.8 up.", "The ground state leaves out spin–orbit coupling, which is strong on Rh, and can change or remove the moments, and with them the order and any gap."]}}